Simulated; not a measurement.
{"formula": "KCuC2", "space_group": "P4_2/mmc", "property": "electronic permittivity and Born charges", "method": {"name": "HSE06 perturbation theory, with the ions held, on the structure from r²SCAN", "program": "dft", "known_error": "In our tests of HSE06 on 19 crystals without moments, the electronic permittivity was typically 2% from the measured one, and at worst 35% too low."}, "notes": ["The indices and the reflectance, at normal incidence, hold well below the gap and above the vibrations, and the polarisability is by Clausius and Mossotti's relation. A single permittivity is a mean over directions, and the single index and the reflectance follow from the mean electronic permittivity. The principal indices are listed lowest first, and the birefringence is their spread.", "Tensors have x along a and y in the plane of a and b, and a Born tensor is that of the atom at its site's listed position, with a row for each direction of the field.", "The structure's stability wasn't tested in HSE06.", "The remaining notes are on the crystal's structure and ground state.", "In an intermetallic compound, boride, carbide or silicide of a transition metal, the gap in r²SCAN can be too wide as well as too narrow."], "values": {"electronic_permittivity": 3.24, "refractive_index": 1.8, "principal_refractive_indices": [1.625, 1.88, 1.88], "birefringence": 0.255, "reflectance_below_the_gap": 0.082, "electronic_polarisability_Å3_per_formula_unit": 9.18, "electronic_permittivity_tensor": [[3.54, 0, 0], [0, 3.54, 0], [0, 0, 2.64]], "born_charges_e": [{"site": "K", "mean": 1.11, "tensor": [[1.11, 0, 0], [0, 1.11, 0], [0, 0, 1.12]]}, {"site": "Cu", "mean": 0.11, "tensor": [[0.14, 0, 0], [0, -0.21, 0], [0, 0, 0.42]]}, {"site": "C", "mean": -0.61, "tensor": [[-0.32, 0, 0], [0, -0.75, 0], [0, 0, -0.77]]}]}, "structure": {"cell": {"a": 4.879, "c": 7.565}, "sites": [["K", "2e", 0, 0, 0.25], ["Cu", "2b", 0.5, 0.5, 0], ["C", "4k", 0.1276, 0.5, 0.5]], "relaxed_in": "r²SCAN", "starting_structure": "a measured one from the Crystallography Open Database"}, "ground_state": {"method": "r²SCAN", "program": "dft", "energy_above_hull_meV_per_atom": 261, "magnetic_order": "none"}, "run_times": {"this_property": ["HSE06 single point (8 atoms, 36 k-points): 9 s on 16 vCPUs (Intel Xeon).", "HSE06 DFPT permittivity and Born charges with their ground state (8 atoms, 36 k-points, further k-points of its own for the field's response): 53 s on 16 vCPUs (Intel Xeon).", "Together these used 17 vCPU-minutes."]}}